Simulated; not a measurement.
{"formula": "Ca6PtSb2", "space_group": "P-62m", "property": "electric field gradients and quadrupole couplings", "method": {"name": "r²SCAN+rVV10", "program": "dft", "known_error": "These runs use the DFT code's usual PAW data, as the ground state did."}, "notes": ["The gradients are for atoms at rest. Vzz is the tensor's principal value of largest size. A coupling is the size of eQVzz/h, for the isotope's tabulated quadrupole moment Q (Stone, IAEA, INDC(NDS)-0833, 2021). A site's number counts its element's sites in the structure's order.", "Spin–orbit coupling is left out, which can move the gradients at and beside Pt and Sb. In our tests it moved some heavy elements' by next to nothing, and Bi's in Bi₂Se₃ by over half.", "We haven't compared a gradient at Pt with measurement, so the known error doesn't cover it.", "The gradients are those of the magnetic state, whose order, uneven filling of the orbitals or slight distortion can give a site a gradient or an asymmetry that the structure's symmetry forbids. Where it makes a site's atoms differ, the largest is given. An NQR line leaves out the hyperfine field of that order, which would split it."], "caution": "Some of these results are doubtful; see the notes after them.", "structure": {"cell": {"a": 8.226, "c": 4.483}, "sites": [["Ca", "3f", 0.4041, 0, 0], ["Ca", "3g", 0.7567, 0, 0.5], ["Pt", "1a", 0, 0, 0], ["Sb", "2d", "1/3", "2/3", 0.5]], "relaxed_in": "r²SCAN+rVV10", "starting_structure": "a calculated one from the Alexandria database"}, "values": {"sites": {"Ca1": {"Vzz_1e21_V_per_m2": 0.38, "asymmetry": 0.51, "isotope": "43Ca", "quadrupole_coupling_size_MHz": 0.373, "highest_NQR_line_MHz": 0.078}, "Ca2": {"Vzz_1e21_V_per_m2": 1.73, "asymmetry": 0.31, "isotope": "43Ca", "quadrupole_coupling_size_MHz": 1.71, "highest_NQR_line_MHz": 0.363}, "Pt": {"Vzz_1e21_V_per_m2": 19.5, "asymmetry": 0.0, "Vzz_axis": "along c"}, "Sb": {"Vzz_1e21_V_per_m2": -0.48, "asymmetry": 0.0, "isotope": "121Sb", "quadrupole_coupling_size_MHz": 6.33, "highest_NQR_line_MHz": 1.9}}}, "ground_state": {"method": "r²SCAN+rVV10", "program": "dft", "energy_above_hull_meV_per_atom": 47, "magnetic_order": "ferromagnetic", "kind_of_order_is_decided_in_this_method": false}, "notes_on_the_results": {"notes": ["At Pt, a coarser mesh of k-points changes the gradient by 7%.", "By Löwdin's projections in the DFT code, Pt's d orbitals hold 9.13 electrons, and dxy + dx²−y² − (dxz + dyz)/2 − dz² is 0.00, with z along the axis of Vzz. These counts move charge from anions to cations, so they compare only between sites with like neighbours, and to about 0.03 electron. A positive imbalance makes Vzz more positive, but uneven p orbitals, which aren't counted, often outweigh it.", "The gradient at Pt is what is left of large parts that cancel.", "At Ca1, Ca2 and Sb, a coarser mesh of k-points may change the gradient by up to a quarter, or by 0.04 × 10²¹ V/m² where it is small.", "The remaining notes are on the crystal's structure and ground state.", "The magnetic order is undecided, since a rougher run with opposed spins, which are slight within the atomic spheres, ended near or below parallel spins and wasn't followed up. DFT often gives a metal weak moments that the real one lacks, so this one's may not be real."]}, "run_times": {"this_property": ["r²SCAN+rVV10 single point with electric field gradients (9 atoms, 1,800 k-points, spin-polarised): 7.3 min on 4 vCPUs (Intel Xeon).", "r²SCAN+rVV10 single point with electric field gradients on a coarser k-mesh as a check (9 atoms, 896 k-points, spin-polarised): 4.7 min on 4 vCPUs (Intel Xeon).", "r²SCAN+rVV10 single point (9 atoms, 396 k-points, spin-polarised): 49 s on 16 vCPUs (AMD EPYC).", "Together these used 61 vCPU-minutes."]}}